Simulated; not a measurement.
{"formula": "CuNb2O6", "space_group": "P-1", "property": "magnetic ground state among collinear orders", "method": {"name": "r²SCAN+U (U = 3 eV on Cu)", "program": "dft", "known_error": "It can choose the wrong order, or give one to a crystal that really has none, and on three antiferromagnets of divalent Cu in our tests, r²SCAN with a U made the strongest coupling 1.3 to 1.9 times the measured one. Its competing phases and elements may have used one too. Put on one zero, their energies agreed within 0.13 meV per atom in nine of ten, but about one magnetic run in fifty ended in another state."}, "notes": ["The moments are spins alone, and a site's is that within a sphere whose radius is about 0.4 of its atom's shortest bond.", "A label such as O1 counts that element's sites, in the structure's order.", "In our tests on ten oxides and oxychlorides of divalent Cu, the gap in r²SCAN with a U missed measured ones by 0.4 eV on average, and was from 1.0 too narrow to 0.4 too wide."], "caution": "Some of these results are doubtful; see the notes after them.", "structure": {"cell": {"a": 3.842, "b": 5.153, "c": 6.546, "alpha": 66.04, "beta": 86.23, "gamma": 71.14}, "sites": [["Cu", "1a", 0, 0, 0], ["Nb", "2i", 0.1721, 0.6358, 0.642], ["O", "2i", 0.0163, 0.974, 0.7082], ["O", "2i", 0.249, 0.3057, 0.898], ["O", "2i", 0.3127, 0.3937, 0.4267]], "relaxed_in": "r²SCAN+U (U = 3 eV on Cu)", "starting_structure": "a calculated one from the Open Quantum Materials Database"}, "values": {"magnetic_order": "antiferromagnetic", "kind_of_order_is_decided_in_this_method": true, "net_moment_μB_per_formula_unit": 0.0, "site_moments_μB": {"Cu": [0.72, -0.72], "O1": [0.05, -0.05], "O2": [0.06, -0.06]}, "list_of_orders": [{"order": "the ground state's order (spins opposed in all of the Cu–Cu pairs at 3.84 Å, none at 5.15 Å and all at 6.48 Å)", "energy_meV_per_magnetic_atom": -6.4}, {"order": "spins opposed in none of the Cu–Cu pairs at 3.84 Å, none at 5.15 Å and all at 6.48 Å", "energy_meV_per_magnetic_atom": -6.3}, {"order": "spins opposed in all of the Cu–Cu pairs at 3.84 Å, all at 5.15 Å and none at 6.48 Å", "energy_meV_per_magnetic_atom": -5.2}, {"order": "spins opposed in none of the Cu–Cu pairs at 3.84 Å, all at 5.15 Å and none at 6.48 Å", "energy_meV_per_magnetic_atom": -5.0}, {"order": "parallel spins", "energy_meV_per_magnetic_atom": 0}]}, "ground_state": {"method": "r²SCAN+U", "program": "dft", "energy_above_hull_meV_per_atom": 31}, "notes_on_the_results": {"notes": ["By their coarse meshes of k-points, the list's energies can be several meV off.", "The crystal lies 31 meV per atom above another structure of this formula, a measured one (COD 1006090) in space group P2_1/c.", "Spins are opposed in all of the Cu–Cu pairs at 3.84 Å and in none at 5.15 Å. The spins form alternating (1 0 −1) layers, 3.2 Å apart.", "This is the lowest state found from ten collinear starts. The list's distances and energies, per Cu, are from rougher runs with fewer k-points, on the structure relaxed from parallel spins. With the full k-points, and relaxed only where that promised a gain, this state lies 6.4 meV per Cu below parallel spins. Relaxing this order promised next to no gain, so its structure is the one to which the parallel start relaxed. The list leaves out further states, from −3.2 up.", "By our own fit to the orders' energies, the couplings compete. So a non-collinear order, which this search leaves out, may be lower.", "The electrons with a U may settle in several states, and this is the lowest that a search found in this cell."]}}